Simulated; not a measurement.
{"formula": "TeSe4", "space_group": "Cc", "property": "one free layer's structure and bands, and the energy to peel it off the crystal", "method": {"name": "r²SCAN+rVV10, with HSE06 for the gap that is marked so", "program": "dft", "known_error": "In our tests its exfoliation energies lay within the wide scatter of measurements for three crystals and 35% under the one measurement for a fourth, the gaps of 11 monolayers were on average a fifth narrower than tunnelling spectra give on a substrate (which itself narrows them), and the ionisation energies of three dichalcogenides were within 0.15 eV of the usual values on a substrate, so that with the narrow gaps their affinities came out 0.4 to 0.6 eV too large, while wide-gap BN's ionisation energy was 1.5 eV too small. Those tests were all without HSE06."}, "notes": ["X lies along the layer's a, and Y along its b.", "The layer is polar, so its ionisation energies and affinities are for its lower face and then its upper one, by the heights in its structure.", "The layer's other figures leave out spin–orbit coupling.", "The shortest contact between the crystal's layers is Se–Se.", "The layer was relaxed with about 14 Å of vacuum between its images, keeping its symmetry, and wasn't tested for distortions or unstable vibrations. Its cell is converged to about 0.3% by its stress, with any steps made between relaxations in fixed cells.", "The space group and the ground state are the bulk crystal's, as are the sizes of the errors in the later notes, though their warnings about the method hold for the layer too.", "The remaining notes are on the crystal's structure and ground state.", "Without spin–orbit coupling, a narrow gap in r²SCAN+rVV10 of a compound of Sb, Te, Hg or Tl can be too wide as well as too narrow."], "caution": "Some of these results are doubtful; see the notes after them.", "structure": {"free_layer": {"layer_group_in_its_standard_setting": "pb11", "cell": {"a": 4.868, "b": 10.083, "gamma": 90.0}, "columns": ["element", "x", "y", "height_Å"], "atoms": [["Te", 0.3152, 0.5242, 0.038], ["Te", 0.6848, 0.0243, 0.038], ["Se", 0.3217, 0.9815, -1.899], ["Se", 0.6783, 0.4815, -1.899], ["Se", 0.032, 0.8286, -0.948], ["Se", 0.968, 0.3286, -0.948], ["Se", 0.2838, 0.1643, 1.49], ["Se", 0.7162, 0.6643, 1.49], ["Se", 0.484, 0.3683, 1.899], ["Se", 0.516, 0.8683, 1.899]], "relaxed_in": "r²SCAN+rVV10"}, "bulk_crystal": {"cell": {"a": 14.878, "b": 4.822, "c": 10.174, "beta": 118.16}, "sites": [["Te", "4a", 0, 0.2116, 0], ["Se", "4a", 0.0762, 0.4433, 0.7494], ["Se", "4a", 0.1505, 0.1501, 0.6499], ["Se", "4a", 0.3561, 0.4734, 0.5494], ["Se", "4a", 0.3942, 0.305, 0.7836]], "relaxed_in": "r²SCAN+rVV10", "starting_structure": "a calculated one from the Alexandria database"}}, "values": {"exfoliation_energy_meV_per_Å2": 13.0, "exfoliation_energy_meV_per_atom": 64, "exfoliation_energy_from_a_better_stacking_meV_per_Å2": 16.0, "layer_band_gap_eV": 0.9, "layer_gap_is_direct": false, "layer_least_direct_gap_eV": 1.1, "layer_valence_top_at": "X", "layer_conduction_bottom_at": "a point 0.3 of the way from Γ to X", "layer_band_gap_hse06_eV": 1.36, "layer_band_gap_with_spin_orbit_eV": 0.81, "layer_ionisation_energy_eV": [5.17, 5.21], "layer_electron_affinity_eV": [4.26, 4.3], "layer_step_in_vacuum_level_eV": 0.04, "layer_magnetic_order": "none", "layer_thickness_between_outermost_nuclei_Å": 3.8, "layer_strain_when_freed_percent": {"least": -0.9, "greatest": 1.0}, "layer_spacing_in_the_crystal_Å": 6.56, "shortest_contact_between_layers_Å": 3.3}, "ground_state": {"method": "r²SCAN+rVV10", "program": "dft", "energy_above_hull_meV_per_atom": 117, "magnetic_order": "none"}, "notes_on_the_results": {"notes": ["By an estimate from runs of rigid layers, the crystal would gain 3.0 meV/Å² by sliding its layers to another stacking.", "Where the edges lie is less sure than the gap, since other valleys may come close.", "In HSE06, by the DFT code, at the same positions and without spin–orbit coupling or a dipole correction, the layer's gap is 1.36 eV, indirect by 0.19 eV. The crystal's gap in HSE06 is 1.23 eV.", "In the DFT code's r²SCAN+rVV10, with no dipole correction, the layer's gap is 0.81 eV with spin–orbit coupling and 0.90 eV without."]}, "run_times": {"this_property": ["r²SCAN+rVV10 single point, 9 runs (10 atoms, 126 k-points): 12 to 20 s each on 16 vCPUs (AMD EPYC), summing to 2.2 min.", "r²SCAN+rVV10 single point, 3 runs (10 atoms, cell with vacuum): from 20 s to 25 s (both of those: 21 k-points) on 4 vCPUs (AMD EPYC), summing to 65 s.", "r²SCAN+rVV10 relaxation in a fixed cell, 5 runs (10 atoms, 21 k-points, cell with vacuum): from 11 s (5 steps) to 22 s (7 steps) on 16 vCPUs (AMD EPYC), summing to 90 s.", "r²SCAN+rVV10 single point with band energies, 6 runs (10 atoms, 21 k-points, cell with vacuum): from 16 s (bands at 18 k-points) to 48 s (bands at 48 k-points) on 16 vCPUs, summing to 2.7 min.", "HSE06 single point with band energies (10 atoms, 10 k-points, bands at 4 k-points, cell with vacuum): 43 s on 32 vCPUs (AMD EPYC).", "HSE06 single point with band energies (10 atoms, 54 k-points, bands at 6 k-points): 66 s on 16 vCPUs (AMD EPYC).", "r²SCAN+rVV10+SOC single point with band energies (10 atoms, 16 k-points, bands at 14 k-points, cell with vacuum): 39 s on 16 vCPUs (AMD EPYC).", "Together these used 2.6 vCPU-hours."]}}